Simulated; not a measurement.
{"formula": "Al4Sb3As", "space_group": "P-43m", "property": "a dopant's or impurity's charge states, levels and formation energy", "of": {"defect": "Cu on Al's site"}, "series": ["Guests on Al's site in Al4Sb3As (P-43m)", "Cu on Al's site in different crystals"], "results": {"r²SCAN+rVV10": {"method": {"name": "r²SCAN+rVV10 supercell at one k-point, searched from several starting structures in PBEsol, corrected for its size, and set against HSE06's band edges, with the energies of the states that are stable or nearly so from a larger supercell of 96 atoms at four k-points", "program": "VASP 6.6.1 for the supercells and the alignment of the band edges, and our DFT code for the host's permittivities, gap in HSE06 and competing phases, with our own scripts for the search, the relaxations and the size correction", "known_error": "As it's run here, against 45 measured levels of 3d metals on a site (19 in Si or Ge), this method was 0.21 eV off on average, or 17% of the gap (101% at worst), and mostly too high, where guessing mid-gap is 24% off. Any that it didn't find in the gap (8) count as at its edge. That missed our pass mark, since it often mistook the change from one guest to another. As it's run here, 30 levels of 3d metals were 0.19 eV from measured ones on average, or 22% of their mean depth, and mostly too high. Any that it didn't find in the gap (1) count as at its edge. The tests of the method as it's run here weren't blind: the calculation, and our rules for which values count, were refined after results on those cases had been seen, though nothing was fitted to them. With earlier builds and no larger supercell, a blind test passed our mark on 28 levels of Ti to Cu, nearly all in tetrahedral semiconductors, whose depths were 0.18 eV from measured ones on average (21% of the mean depth), though both in gaps of over 3.5 eV were 0.8 eV too high. Localised holes have come out as much as 0.8 eV too deep, which for Zn in Ga₂O₃ was 108% of the measured depth. Formation energies were checked only for 8 interstitial 3d metals in Si, and were 0.43 eV (16%) from measured ones on average, and mostly too low.", "formation_energies": "They are VASP's, all raised by 0.06 eV, which is our DFT code's difference from it on single points at a charge of −2, each with its own elements. That is because VASP's PAW files here are lighter."}, "values": {"host_band_gap_in_HSE06_eV": 1.42, "stable_charges": [0, -1, -2], "transition_levels": [{"charges": "0/-1", "above_valence_band_eV": null, "below_conduction_band_eV": null}, {"charges": "-1/-2", "rests_on": "the carrier's orbital in the distorted cell without it, which avoids self-interaction", "above_valence_band_eV": 0.97, "below_conduction_band_eV": 0.45, "kind": "hole localised at the defect"}], "formation_energy_with_fermi_level_at_valence_band_top_eV": {"+1": 1.78, "0": 1.66, "-1": 2.14, "-2": 3.11}, "formation_energy_with_fermi_level_in_mid_gap_eV": 1.43, "growth_for_these_energies": {"favours_the_defect": "most", "chemical_potentials_from_elements_at_0_K_eV": {"Cu": -0.11, "Al": -0.48}, "in_equilibrium_with": ["the phases into which the crystal would decompose, in its place", "elemental Sb", "solid Cu₉Al₄ from the Materials Project", "solid AlSb from the Materials Project"]}, "unpaired_electrons": {"0": null, "-1": 1, "-2": 0}}, "bader_charges": {"method": "Bader's partition of r²SCAN+rVV10's density in our DFT code, on VASP's structures and spins, in units of e. They are usually much smaller than formal charges.", "by_the_cell's_charge": {"0": {"guest": 0.11, "atom_that_it_replaces": 1.91, "nearest_neighbours": [{"element": "Sb", "count": 3, "mean_charge": -1.36, "in_the_perfect_crystal": -1.87}, {"element": "As", "count": 1, "mean_charge": -1.76, "in_the_perfect_crystal": -2.03}]}, "−2": {"guest": 0.05, "atom_that_it_replaces": 1.91, "nearest_neighbours": [{"element": "Sb", "count": 3, "mean_charge": -1.6, "in_the_perfect_crystal": -1.87}, {"element": "As", "count": 1, "mean_charge": -1.81, "in_the_perfect_crystal": -2.03}]}}}, "second_code": {"method": "Our DFT code repeated the stable states in r²SCAN+rVV10 as single points on VASP's structures and spins, with its own PAW files and its own energies of the elements. It then searched each for a lower electronic state, with the spin free and the atoms held. The structures, the band edges, any change in a larger supercell and any hydrogen-like estimate are taken from the first calculation, so those aren't checked. For a localised carrier only the closed shell at its structure was repeated, since its energy is taken from that.", "levels_above_valence_band": {"(−1/−2)": {"VASP_eV": 0.97, "dft_eV": 0.97, "difference_as_percent_of_the_gap": -0.1}}, "formation_energy_from_the_elements_in_mid_gap": {"VASP_eV": 1.73, "dft_eV": 1.79, "difference_as_percent": 3.5}, "search_by_charge": {"0": "It found no state more than 0.05 eV lower.", "−2": "It found no state more than 0.05 eV lower."}}}, "HSE06": {"method": {"name": "HSE06 supercell at one k-point, with the atoms relaxed from where r²SCAN+rVV10 left them after a search in PBEsol, and corrected for its size, with r²SCAN+rVV10's changes of energy in a larger supercell of 96 atoms at four k-points", "program": "Our DFT code, after the semilocal runs in VASP 6.6.1, with our own scripts for the search, the relaxations and the size correction", "known_error": "As it's run here, against 45 measured levels of 3d metals on a site (19 in Si or Ge), this method was 0.18 eV off on average, or 16% of the gap (101% at worst), where guessing mid-gap is 24% off. Any that it didn't find in the gap (7) count as at its edge. That missed our pass mark, since it often mistook the change from one guest to another. As it's run here, 30 levels of 3d metals were 0.18 eV from measured ones on average, or 21% of their mean depth. Any that it didn't find in the gap (5) count as at its edge. The tests of the method as it's run here weren't blind: the calculation, and our rules for which values count, were refined after results on those cases had been seen, though nothing was fitted to them. It usually binds a localised hole less deeply than the study in r²SCAN does."}, "values": {"host_band_gap_eV": 1.42, "stable_charges": [0, -1, -2], "transition_levels": [{"charges": "0/-1", "above_valence_band_eV": 0.33, "below_conduction_band_eV": 1.1}, {"charges": "-1/-2", "above_valence_band_eV": 0.84, "below_conduction_band_eV": 0.58}], "capture_of_a_carrier": {"charge_before": -1, "captures": "electron", "zero_phonon_line_eV": 0.58, "relaxation_energy_eV": 0.15, "mean_phonon_energy_meV": 28, "huang_rhys_factor": 5.3, "emission_peak_if_radiative_eV": 0.44, "emission_width_at_300_K_eV": 0.22}}}, "DD-RSH-CAM": {"method": {"name": "DD-RSH-CAM supercell at one k-point, with the atoms relaxed from where r²SCAN+rVV10 left them after a search in PBEsol, and corrected for its size, with r²SCAN+rVV10's changes of energy in a larger supercell of 96 atoms at four k-points", "program": "Our DFT code, after the semilocal runs in VASP 6.6.1, with our own scripts for the search, the relaxations and the size correction", "known_error": "As it's run here, against 42 measured levels of 3d metals on a site (19 in Si or Ge), this method was 0.23 eV off on average, or 19% of the gap (89% at worst), where guessing mid-gap is 24% off. Any that it didn't find in the gap (7) count as at its edge. That missed our pass mark, since it often mistook the change from one guest to another. It gave no value for 3 more. As it's run here, 27 levels of 3d metals were 0.44 eV from measured ones on average, or 51% of their mean depth. We count that as a miss. Any that it didn't find in the gap (7) count as at its edge. It gave no value for 3 more, which may be the harder ones. The tests of the method as it's run here weren't blind: the calculation, and our rules for which values count, were refined after results on those cases had been seen, though nothing was fitted to them. Localised holes have come out over 1 eV too deep, which for Li in MgO is over 150% of the measured depth."}, "values": {"host_band_gap_eV": 1.47, "stable_charges": [0, -1, -2], "transition_levels": [{"charges": "0/-1", "above_valence_band_eV": 0.36, "below_conduction_band_eV": 1.12}, {"charges": "-1/-2", "above_valence_band_eV": 0.84, "below_conduction_band_eV": 0.63}], "capture_of_a_carrier": {"charge_before": -1, "captures": "electron", "zero_phonon_line_eV": 0.63, "relaxation_energy_eV": 0.15, "mean_phonon_energy_meV": 28, "huang_rhys_factor": 5.4, "classical_barrier_to_nonradiative_capture_eV": 0.39, "emission_peak_if_radiative_eV": 0.48, "emission_width_at_300_K_eV": 0.22}}}}, "formation_energy_from_the_elements_in_mid_gap": {"about": "The guest comes from its element at 0 K, and any atom that it replaces returns to its own, so no compound limits their chemical potentials. The Fermi level is in the middle of HSE06's gap, and each method has its own lowest charge there. The elements have r²SCAN's structures and magnetic orders in each method, but for weak moments and moves worth under 0.05 eV, and any change that r²SCAN found in a larger supercell is added in each. Unless it's noted otherwise, the r²SCAN and rev-vdW-DF2 values are VASP's, shifted by our DFT code's difference from it on single points in r²SCAN. The HSE06 value comes from the same code and supercells as its levels, with no dispersion forces. The rev-vdW-DF2 value comes from single points in VASP on r²SCAN's structures and spins, at each charge within 0.5 eV of the lowest in r²SCAN. HSE06's and rev-vdW-DF2's formation energies haven't been checked against measurements.", "r²SCAN+rVV10": {"program": "VASP, shifted towards our DFT code", "charge": -1, "energy_eV": 1.79}, "HSE06": {"program": "our DFT code", "charge": -1, "energy_eV": 1.65, "by_charge_with_fermi_level_at_valence_band_top_eV": {"0": 2.04, "−1": 2.36, "−2": 3.2}}, "rev-vdW-DF2": {"no_value": "In r²SCAN the state in mid-gap has a localised carrier that this functional isn't expected to hold, so it wasn't run."}, "agreement": {"on_the_sign": "they agree", "spread_eV": 0.14, "spread_as_percent_of_the_mean_size": 8}}, "explaining_quantities": {"about": "These are for the first supercell, and the charges that came out stable, except those whose energy is only an estimate. Each functional relaxes from the last one's structure, and stops once it's predicted to gain under 8 meV more (16 in r²SCAN, after its first step), so distances may be a few hundredths of an Å off its own minimum, or still the last one's. One k-point can split bonds that should be equal, by as much as 6% for a soft centre in a narrow gap, and so a splitting of that size doesn't show a real distortion. A guest's move off its site may be false too. Orbitals are Kohn–Sham ones at the supercell's one k-point, which misses the band edges, and count from that functional's own valence-band top with no correction for the cell's charge, so they aren't transition levels. The nearest atoms needn't all be bonded.", "host_band_edges_on_r²SCAN+rVV10's_structure_with_the_mean_potentials_aligned": {"r²SCAN+rVV10": {"valence_band_top_eV": 0.0, "conduction_band_bottom_eV": 1.13}, "HSE06": {"valence_band_top_eV": -0.26, "conduction_band_bottom_eV": 1.17}}, "host_static_permittivity_in_r²SCAN_principal_values": [11.3, 11.3, 11.3], "r²SCAN+rVV10": {"moments_and_shares": "within VASP's atomic spheres", "nearest_atoms_of_the_replaced_atom_Å": {"As": [2.51], "Sb": [2.65, 2.65, 2.65]}, "by_charge": {"0": {"is_settled": false, "nearest_atoms_Å": {"As": [2.37], "Sb": [2.59, 2.59, 2.59]}, "guest_off_its_site_Å": 0.15, "largest_move_of_a_host_atom_Å": 0.15, "the_cell's_moment_μB": 2, "moment_on_the_guest_μB": 0.28, "highest_filled_orbital": {"percent_on_the_guest": 19}, "lowest_empty_orbital": {"eV": 0.0, "percent_on_the_guest": 29}}, "-1": {"nearest_atoms_Å": {"As": [2.4], "Sb": [2.55, 2.56, 2.57]}, "guest_off_its_site_Å": 0.09, "largest_move_of_a_host_atom_Å": 0.16, "percent_of_the_trapped_carrier_on_the_guest": 41}, "-2": {"no_atom_moved_in_this_functional": true, "nearest_atoms_Å": {"As": [2.38], "Sb": [2.52, 2.52, 2.53]}, "guest_off_its_site_Å": 0.05, "largest_move_of_a_host_atom_Å": 0.15, "the_cell's_moment_μB": 0, "highest_filled_orbital": {"eV": 0.26, "percent_on_the_guest": 41}, "lowest_empty_orbital": {"eV": 1.75, "percent_on_the_guest": 2}}}}, "HSE06": {"moments_and_shares": "Hirshfeld's and Voronoi's, in our DFT code", "nearest_atoms_of_the_replaced_atom_Å": {"As": [2.51], "Sb": [2.65, 2.65, 2.65]}, "by_charge": {"0": {"nearest_atoms_Å": {"As": [2.38], "Sb": [2.61, 2.61, 2.61]}, "guest_off_its_site_Å": 0.16, "the_cell's_moment_μB": 2, "moment_on_the_guest_μB": 0.31, "highest_filled_orbital": {"eV": -0.38, "percent_on_the_guest": 9}, "lowest_empty_orbital": {"percent_on_the_guest": 17}}, "-1": {"nearest_atoms_Å": {"As": [2.41], "Sb": [2.57, 2.57, 2.59]}, "guest_off_its_site_Å": 0.1, "largest_move_of_a_host_atom_Å": 0.15, "the_cell's_moment_μB": 1, "moment_on_the_guest_μB": 0.2, "highest_filled_orbital": {"eV": -0.09, "percent_on_the_guest": 15}, "lowest_empty_orbital": {"eV": 0.61, "percent_on_the_guest": 20}}, "-2": {"nearest_atoms_Å": {"As": [2.41], "Sb": [2.56, 2.56, 2.56]}, "guest_off_its_site_Å": 0.06, "largest_move_of_a_host_atom_Å": 0.12, "the_cell's_moment_μB": 0, "highest_filled_orbital": {"eV": 0.15, "percent_on_the_guest": 18}, "lowest_empty_orbital": {"eV": 2.08, "percent_on_the_guest": 1}}}}, "DD-RSH-CAM": {"moments_and_shares": "Hirshfeld's and Voronoi's, in our DFT code", "nearest_atoms_of_the_replaced_atom_Å": {"As": [2.51], "Sb": [2.65, 2.65, 2.65]}, "by_charge": {"0": {"nearest_atoms_Å": {"As": [2.39], "Sb": [2.63, 2.63, 2.63]}, "guest_off_its_site_Å": 0.16, "largest_move_of_a_host_atom_Å": 0.12, "the_cell's_moment_μB": 2, "moment_on_the_guest_μB": 0.25, "highest_filled_orbital": {"eV": -0.39, "percent_on_the_guest": 4}, "lowest_empty_orbital": {"eV": 0.4, "percent_on_the_guest": 13}}, "-1": {"nearest_atoms_Å": {"As": [2.43], "Sb": [2.58, 2.59, 2.61]}, "guest_off_its_site_Å": 0.1, "largest_move_of_a_host_atom_Å": 0.14, "the_cell's_moment_μB": 1, "moment_on_the_guest_μB": 0.16, "highest_filled_orbital": {"eV": -0.12, "percent_on_the_guest": 11}, "lowest_empty_orbital": {"eV": 0.68, "percent_on_the_guest": 16}}, "-2": {"nearest_atoms_Å": {"As": [2.42], "Sb": [2.57, 2.58, 2.57]}, "guest_off_its_site_Å": 0.07, "largest_move_of_a_host_atom_Å": 0.11, "the_cell's_moment_μB": 0, "highest_filled_orbital": {"eV": 0.09, "percent_on_the_guest": 13}, "lowest_empty_orbital": {"eV": 2.12, "percent_on_the_guest": 1}}}}}, "structure": {"host": {"relaxed_in": "r²SCAN+rVV10", "relaxed_by": "our DFT code", "cell": {"a": 6.035}, "sites": [["Al", "4e", 0.2401, 0.2401, 0.2401], ["Sb", "3c", 0, 0.5, 0.5], ["As", "1a", 0, 0, 0]], "starting_structure": "an ordered model of a disordered alloy, made by putting other elements into a structure from the Materials Project or the Crystallography Open Database and relaxing it with the learned potential PET-OMat"}, "defect_in_r²SCAN+rVV10": {"supercell_vectors_Å": [[-6.035, -6.035, 6.035], [-6.035, 6.035, 6.035], [-6.035, 0.0, -12.07]], "the_16_nearest_atoms_from_the_guest_by_charge_Å": {"0, not settled": [["As", -1.36, -1.37, -1.37], ["Sb", 1.61, -1.24, 1.6], ["Sb", -1.24, 1.61, 1.61], ["Sb", 1.62, 1.6, -1.25], ["Al", -2.8, -2.81, 0.05], ["Al", -2.8, 0.04, -2.81], ["Al", 0.06, -2.81, -2.81], ["Al", -2.75, 3.19, 0.07], ["Al", 0.07, -2.76, 3.19], ["Al", 0.08, 3.19, -2.76], ["Al", 3.2, -2.76, 0.06], ["Al", -2.77, 0.08, 3.2], ["Al", 3.21, 0.08, -2.78], ["Al", 0.11, 3.22, 3.22], ["Al", 3.23, 3.22, 0.08], ["Al", 3.24, 0.08, 3.23]], "-1": [["As", -1.37, -1.4, -1.39], ["Sb", -1.3, 1.51, 1.59], ["Sb", 1.63, 1.49, -1.3], ["Sb", 1.61, -1.29, 1.54], ["Al", -2.82, -0.01, -2.83], ["Al", -2.82, -2.84, 0.01], ["Al", 0.02, -2.85, -2.83], ["Al", 0.1, 3.1, -2.77], ["Al", -2.79, 3.12, 0.11], ["Al", 0.05, -2.79, 3.13], ["Al", 3.18, -2.82, 0.04], ["Al", -2.83, 0.08, 3.18], ["Al", 3.21, 0.05, -2.84], ["Al", 0.03, 3.14, 3.17], ["Al", 3.2, 3.15, 0.02], ["Al", 3.21, 0.02, 3.18]], "-2": [["As", -1.37, -1.37, -1.38], ["Sb", -1.3, 1.54, 1.52], ["Sb", 1.51, 1.54, -1.32], ["Sb", 1.52, -1.32, 1.53], ["Al", -2.82, -2.83, -0.02], ["Al", -2.83, -0.02, -2.84], ["Al", -0.01, -2.84, -2.83], ["Al", -2.82, 0.11, 3.13], ["Al", 3.13, -2.82, 0.08], ["Al", 0.08, -2.83, 3.13], ["Al", 3.13, 0.11, -2.82], ["Al", -2.82, 3.16, 0.1], ["Al", 0.11, 3.16, -2.84], ["Al", 3.14, -0.02, 3.14], ["Al", 3.14, 3.16, -0.04], ["Al", -0.04, 3.17, 3.15]]}}}, "notes": {"on all the methods": ["Charges from +4 to −4 were calculated, in a supercell of 48 atoms whose images lie 10.5 Å apart. There, at one mean-value k-point, away from Γ, VASP relaxed 62 defect structures with PBEsol, and then, with r²SCAN+rVV10, the best at each charge that the defect held. A relaxation stops, often at its first step in the second functional, once it is predicted to gain under 4 meV more in the first or 8 meV in the second (16 after its first step), and that gain is counted. One that runs out of steps may have up to 50 meV left. The size correction (after Kumagai and Oba) uses a static permittivity of 11.3. Of the structures in PBEsol, 24 began from random distortions, at charges of +1, 0, −1 and −2. Where PBEsol left other forms near the best there, the lowest few were relaxed in r²SCAN+rVV10 too. That stage found no clearly lower state that is counted.", "Only the nearest neighbours are listed, so longer bonds may be left out.", "Every value leaves out spin–orbit coupling, which in r²SCAN+rVV10 narrows the host's gap by 0.18 eV (16%).", "The host was relaxed with its symmetry kept. On a coarser k-mesh that both codes took, VASP's gap with the supercell's PAW files differs from our DFT code's in HSE06 by +0.018 eV (+1.3%), and in DD-RSH-CAM by +0.088 eV (+6.0%). The conduction-band bottom is set by our DFT code's gap, so depths below it from VASP's cells would change by as much against VASP's own.", "DD-RSH-CAM's share of exact exchange comes from the electronic permittivity in r²SCAN, and wasn't made self-consistent. Fitted to the screening in the random-phase approximation on r²SCAN's bands, its inverse range is 1.16 Å⁻¹.", "The search can still miss a lower structure. In 91 settled defects of a random sample, twelve further random starting structures at each charge that they held lowered the least energy at some Fermi level by over 0.1 eV in 11, in r²SCAN's first supercell. The median of those falls was 0.4 eV (17% of the gap), and the largest 1.9 eV. Counting unstable charges too, 27 of 424 states fell by over 0.1 eV. This record's values include no such further random structures.", "To scale any error here, 0.1 eV is 7% of this crystal's gap in HSE06. The tests and other runs of ours that the methods' notes cite mostly used earlier builds of the programs."], "on r²SCAN+rVV10": ["Aligned by the mean electrostatic potential, HSE06's valence-band top lies 0.26 eV below r²SCAN+rVV10's, and its conduction-band bottom 0.04 eV above r²SCAN+rVV10's, whose gap is 1.13 eV with the supercell's settings. Unless it is said below, a deep level stays put while those edges move, so its depth changes by that edge's shift.", "With r²SCAN+rVV10, VASP also relaxed the states that are stable or nearly so in a larger supercell, of 96 atoms whose images lie 14.8 Å apart, and corrected them likewise. That changed their energies by −0.22 eV at 0, −0.07 eV at −1, −0.12 eV at −1 with the hole trapped and 0.00 eV at −2. In that cell they and the perfect crystal were last relaxed with four k-points in place of one, which by itself changed their energies by up to 0.08 eV, except that a state with a trapped or a widely spread carrier kept one, and takes that change from a state without it. One more state was run in that cell, but at a charge of +1, a carrier that was held in the first cell didn't stay localised there by our test, which can be too strict, so its energy is less sure. The results include those changes, while the structures and the relaxation that follows a capture are the first cell's. Any other charge takes the change of the nearest one that was repeated without a trapped carrier. Counting from the valence-band top, the first cell alone gave (0/−1) at 0.37 eV; (−1/−2) at 0.86 eV. A still larger cell might move (−1/−2) and the formation energy by up to as much again, either way.", "The level (0/−1) isn't settled, since if the localised hole comes out too deep, it comes out too near the valence band. The crossing (0/−2) doesn't depend on that, and lies 0.73 eV above the valence-band top. At the level (−1/−2) the hole is localised on and around one Cu (one with 1 As and 3 Sb neighbours). Its energy is taken from the orbital that it empties, in the distorted cell with that orbital filled, since r²SCAN would spread it out, and moves with the valence-band top from r²SCAN to HSE06. No positive state was found to be stable in the gap (though the crossing (+1/0) lies only 0.13 eV inside the valence band).", "At a charge of −2, it has 1 As at 2.38 Å and 3 Sb at 2.53 Å, where Al had 1 As at 2.51 Å and 3 Sb at 2.65 Å. At a charge of 0, with two unpaired electrons and 71% of the atoms' spin on one Cu and three Sb, it has 1 As at 2.37 Å and 3 Sb at 2.59 Å, where Al had 1 As at 2.51 Å and 3 Sb at 2.65 Å. At a charge of −1 the defect has the localised hole. 41% of its orbital is on one Cu, with 31% in all on two Sb nearby. The Cu's bond to As, of 2.38 Å, lengthens by 0.02 Å, and its 3 bonds to Sb, of 2.53 Å, lengthen by 0.04 Å.", "These energies put the crystal 26 meV per atom above its competing phases of other formulas, which is within the functional's error, so it is taken as level with them, which narrows the chemical potentials' range or fixes them.", "The following capture's numbers are only for information, and aren't settled, since the carrier is loosely trapped, and in an earlier test in GaN such a one's emission came out 0.8 eV too low, or 23% of its gap. At a charge of −1 the defect can capture an electron from the conduction-band bottom, which frees 0.45 eV. The atoms then move, by 2.4 amu^½ Å in mass-weighted distance, and give 0.13 eV to phonons, so the emission peaks at 0.32 eV. Of that relaxation, 0.03 eV is the correction for the cell's size, mostly for the ions' polarisation beyond it. The motion and its forces are only those within the cell. By the forces that set off that motion, the phonons' mean energy is 27 meV, and so the Huang–Rhys factor is 4.8. That makes the band 0.14 eV wide at half its height in the cold, and 0.20 eV at 300 K. The two states' parabolas cross 0.20 eV up, which is the classical barrier to capture without light. Any error in HSE06's gap passes into these energies.", "Where Cu has a partly filled d or f shell, its levels are less sure, since r²SCAN misplaces such a shell. The spin isn't settled, since in the first supercell, with no unpaired electrons the charge of 0 lies only about 0.05 eV higher than with two.", "These numbers aren't settled, and are only for information. Counted from the valence-band top, the runs put the level (0/−1) at 0.48 eV.", "With the Fermi level at the valence-band top, the formation energy is 4.62 eV at a charge of +4 and 2.70 eV at +2. By these runs those charges are never stable, and in a larger cell the defect may not keep them.", "In GaN, two holes that spread as far over their neighbours as this one still came out about 0.2 eV too deep, or 6% of its gap, in the larger supercell. The charge −1 is stable by only 0.25 eV, which is within this method's error, so it may not be stable at all.", "The chemical potentials rest on energies at 0 K in r²SCAN+rVV10, by our DFT code, of the elements, the host and any competing phases, each relaxed within its symmetry and searched for lower magnetic states in small cells. Those phases were picked from lists of known and predicted crystals by earlier calculations and learned potentials' estimates, so one may have been missed. Unmeasured cells that seem to be only the host with a little of the guest weren't counted."], "on HSE06": ["Our DFT code then relaxed the perfect cell and eight of the defect's structures in HSE06, on the same lattice but without dispersion forces. The perfect cell's atoms moved by up to 0.01 Å, which gained 0.00 eV, and the defect's structures were given the same moves beforehand. The valence-band top and the gap of 1.42 eV are HSE06's by our DFT code for the crystal's own cell, whose atoms were relaxed likewise, but on a k-mesh and with its symmetry kept. That hardly changed the gap.", "At each structure's end our DFT code searched for a lower electronic state, with the net spin free. The atoms were held in that search, so it can miss a state that is lower only once they have moved. For the states that count it found none more than 0.03 eV lower.", "With r²SCAN+rVV10, VASP also relaxed the states that are stable or nearly so in a larger supercell, of 96 atoms whose images lie 14.8 Å apart, and corrected them likewise. That changed their energies by −0.22 eV at 0, −0.12 eV at −1 and 0.00 eV at −2. In that cell they and the perfect crystal were last relaxed with four k-points in place of one, which by itself changed their energies by up to 0.08 eV, except that a state with a trapped or a widely spread carrier kept one, and takes that change from a state without it. One more state was run in that cell, but at a charge of +1, a carrier that was held in the first cell didn't stay localised there by our test, which can be too strict, so its energy is less sure. HSE06 wasn't run in that cell, and its energies at those charges are given the same changes. A still larger cell might move a level by up to as much again, either way. Any other charge takes the change of the nearest one that was repeated without a trapped carrier. Where its own hole is spread and not trapped, that state takes the change of the one without it.", "As the Fermi level rises through the gap, the defect's charge goes from 0 to −1, then −2. (0/−1) lies 0.33 eV above the valence-band top and 1.10 eV below the conduction-band bottom. (−1/−2) lies 0.84 eV above the valence-band top and 0.58 eV below the conduction-band bottom. No positive state was found to be stable in the gap (though the crossing (+1/0) lies only 0.29 eV inside the valence band).", "Counting from the valence-band top, the study from r²SCAN+rVV10's energies, in the same gap, has (0/−1) unsettled at 0.48 eV; (−1/−2) at 0.97 eV. That study's energy at a charge of −1 isn't plain r²SCAN's, whose self-interaction tends to spread a carrier. The trapped hole's energy is taken from its orbital, as calculated in the same structure without that carrier.", "At a charge of −2, it has 1 As at 2.41 Å and 3 Sb at 2.56 Å, where Al had 1 As at 2.52 Å and 3 Sb at 2.65 Å. At a charge of −1, with one unpaired electron and 61% of the atoms' spin on two Sb and one Cu, it has 1 As at 2.41 Å and 3 Sb at 2.57 to 2.59 Å, where Al had 1 As at 2.52 Å and 3 Sb at 2.65 Å. At a charge of 0, with two unpaired electrons and 62% of the atoms' spin on three Sb and one Cu, it has 1 As at 2.38 Å and 3 Sb at 2.61 Å, where Al had 1 As at 2.52 Å and 3 Sb at 2.65 Å.", "In HSE06 some of the charge is in a band at a charge of +4, so that state is left out.", "The defect's own relaxation in HSE06 gained 0.09 eV at +2, 0.03 eV at +1, 0.01 eV at 0, 0.01 eV at −1 and 0.03 eV at −2. With self-interaction taken out, the study in r²SCAN traps a hole 0.97 eV from the valence-band top, at a charge of −1. Methods can differ by half an eV or more on such a carrier, even on one structure.", "At a charge of −1 the defect can capture an electron from the conduction-band bottom, which frees 0.58 eV. The atoms then move, by 2.4 amu^½ Å in mass-weighted distance, and give 0.15 eV to phonons, so the emission peaks at 0.44 eV. Of that relaxation, 0.04 eV is the correction for the cell's size, mostly for the ions' polarisation beyond it. The motion and its forces are only those within the cell. By the forces that set off that motion, the phonons' mean energy is 28 meV, and so the Huang–Rhys factor is 5.3. That makes the band 0.15 eV wide at half its height in the cold, and 0.22 eV at 300 K. The two states' parabolas cross 0.32 eV up, which is the classical barrier to capture without light. Any error in HSE06's gap passes into these energies. Stiff modes rule the phonons' mean energy, so the Huang–Rhys factor is a lower bound. This isn't the light of a transition within Cu's own d or f shells, which wasn't calculated. This hybrid's light, as it's calculated here, wasn't checked against measurement. This capture's relaxation rests on one k-point in the first supercell, and has no usable check on more. ", "Where Cu has a partly filled d or f shell, its levels are less sure, since its starting structures and spins come from semilocal functionals, and a hybrid too can misplace such a shell.", "The search can miss holes that are trapped on separate anions, and the hybrid was given a further start for them only where its notes say so, on one choice of atoms. So a state with several holes may lie lower than any here, by some tenths of an eV or more, which would move or add levels on the valence band's side."], "on DD-RSH-CAM": ["Our DFT code then relaxed the perfect cell and eight of the defect's structures in DD-RSH-CAM, on the same lattice but without dispersion forces. The perfect cell's atoms hardly moved. The valence-band top and the gap of 1.47 eV are DD-RSH-CAM's by our DFT code for the crystal's own cell, whose atoms were relaxed likewise, but on a k-mesh and with its symmetry kept. That hardly changed the gap. DD-RSH-CAM's share of exact exchange falls from 100% at short range to 10% at long range, which is the inverse of the crystal's electronic permittivity, and is half way between at 0.4 Å.", "At each structure's end our DFT code searched for a lower electronic state, with the net spin free. The atoms were held in that search, so it can miss a state that is lower only once they have moved. For the states that count it found none more than 0.03 eV lower.", "With r²SCAN+rVV10, VASP also relaxed the states that are stable or nearly so in a larger supercell, of 96 atoms whose images lie 14.8 Å apart, and corrected them likewise. That changed their energies by −0.22 eV at 0, −0.12 eV at −1 and 0.00 eV at −2. In that cell they and the perfect crystal were last relaxed with four k-points in place of one, which by itself changed their energies by up to 0.08 eV, except that a state with a trapped or a widely spread carrier kept one, and takes that change from a state without it. One more state was run in that cell, but at a charge of +1, a carrier that was held in the first cell didn't stay localised there by our test, which can be too strict, so its energy is less sure. DD-RSH-CAM wasn't run in that cell, and its energies at those charges are given the same changes. A still larger cell might move a level by up to as much again, either way. Any other charge takes the change of the nearest one that was repeated without a trapped carrier. Where its own hole is spread and not trapped, that state takes the change of the one without it.", "As the Fermi level rises through the gap, the defect's charge goes from 0 to −1, then −2. (0/−1) lies 0.36 eV above the valence-band top and 1.12 eV below the conduction-band bottom. (−1/−2) lies 0.84 eV above the valence-band top and 0.63 eV below the conduction-band bottom. No positive state was found to be stable in the gap (though the crossing (+1/0) lies only 0.24 eV inside the valence band).", "Counting from the valence-band top, the study from r²SCAN+rVV10's energies, in HSE06's gap of 1.4 eV, has (0/−1) unsettled at 0.48 eV; (−1/−2) at 0.97 eV. That puts (−1/−2) 0.45 eV below HSE06's conduction-band bottom. That study's energy at a charge of −1 isn't plain r²SCAN's, whose self-interaction tends to spread a carrier. The trapped hole's energy is taken from its orbital, as calculated in the same structure without that carrier.", "At a charge of −2, it has 1 As at 2.42 Å and 3 Sb at 2.57 Å, where Al had 1 As at 2.51 Å and 3 Sb at 2.65 Å. At a charge of −1, with one unpaired electron and 60% of the atoms' spin on two Sb and one Cu, it has 1 As at 2.43 Å and 3 Sb at 2.58 to 2.61 Å, where Al had 1 As at 2.51 Å and 3 Sb at 2.65 Å. At a charge of 0, with two unpaired electrons and 61% of the atoms' spin on three Sb and one Cu, it has 1 As at 2.39 Å and 3 Sb at 2.63 Å, where Al had 1 As at 2.51 Å and 3 Sb at 2.65 Å.", "In DD-RSH-CAM some of the charge is in a band at a charge of +4, so that state is left out.", "The defect's own relaxation in DD-RSH-CAM gained 0.09 eV at +2, 0.06 eV at +1, 0.04 eV at 0, 0.03 eV at −1 and 0.06 eV at −2. With self-interaction taken out, the study in r²SCAN traps a hole 0.97 eV from the valence-band top, at a charge of −1. Methods can differ by half an eV or more on such a carrier, even on one structure.", "At a charge of −1 the defect can capture an electron from the conduction-band bottom, which frees 0.63 eV. The atoms then move, by 2.5 amu^½ Å in mass-weighted distance, and give 0.15 eV to phonons, so the emission peaks at 0.48 eV. Of that relaxation, 0.03 eV is the correction for the cell's size, mostly for the ions' polarisation beyond it. The motion and its forces are only those within the cell. By the forces that set off that motion, the phonons' mean energy is 28 meV, and so the Huang–Rhys factor is 5.4. That makes the band 0.15 eV wide at half its height in the cold, and 0.22 eV at 300 K. The two states' parabolas cross 0.39 eV up, which is the classical barrier to capture without light. Any error in DD-RSH-CAM's gap passes into these energies. Stiff modes rule the phonons' mean energy, so the Huang–Rhys factor is a lower bound. This isn't the light of a transition within Cu's own d or f shells, which wasn't calculated. This hybrid's light, as it's calculated here, wasn't checked against measurement. This capture's relaxation rests on one k-point in the first supercell, and has no usable check on more. ", "Where Cu has a partly filled d or f shell, its levels are less sure, since its starting structures and spins come from semilocal functionals, and a hybrid too can misplace such a shell.", "The search can miss holes that are trapped on separate anions, and the hybrid was given a further start for them only where its notes say so, on one choice of atoms. So a state with several holes may lie lower than any here, by some tenths of an eV or more, which would move or add levels on the valence band's side."]}, "run_times": ["HSE06 single point, with a search for lower states, in our DFT code, 2 runs (48 atoms): 89 to 250 s each on 8 vCPUs (Intel Xeon).", "HSE06 relaxation, with a search for lower states, in our DFT code, 9 runs (48 atoms): 189 to 3,514 s each on 8 vCPUs (AMD EPYC, Intel Xeon).", "HSE06 band edges of the host in our DFT code, 2 runs (8 atoms): 8 to 31 s each on 16 vCPUs (AMD EPYC, Intel Xeon).", "HSE06 relaxation of the host's own cell in our DFT code (8 atoms): 12 s on 8 vCPUs (Intel Xeon).", "DD-RSH-CAM single point, with a search for lower states, in our DFT code, 2 runs (48 atoms): 127 to 455 s each on 8 vCPUs (Intel Xeon).", "DD-RSH-CAM relaxation, with a search for lower states, in our DFT code, 9 runs (48 atoms): 156 to 3,026 s each on 8 vCPUs (AMD EPYC, Intel Xeon).", "DD-RSH-CAM band edges of the host in our DFT code, 2 runs (8 atoms): 14 to 15 s each on 16 vCPUs (AMD EPYC).", "DD-RSH-CAM relaxation of the host's own cell in our DFT code (8 atoms): 22 s on 8 vCPUs (Intel Xeon).", "HSE06 single point of a reference in our DFT code, 2 runs (1 atoms): 7 to 14 s each on 8 vCPUs (AMD EPYC).", "r²SCAN+rVV10 single point, with a search for lower states, in our DFT code, 4 runs (48 atoms): 48 to 183 s each on 8 vCPUs (AMD EPYC, Intel Xeon).", "r²SCAN+rVV10 single point of a reference in our DFT code, 2 runs (1 atoms): 2 to 3 s each on 8 vCPUs (AMD EPYC)."]}